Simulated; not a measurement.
{"formula": "Ag2MgSnS4", "space_group": "I-4", "property": "effective masses", "method": {"name": "r²SCAN without spin–orbit coupling or phonons, as the bare bands' conductivity masses, averaged over each edge's carriers at 300 K", "program": "The DFT code and BoltzTraP2 26.3.1", "known_error": "In our tests against HSE06 with spin–orbit coupling, r²SCAN's mean masses were 8% off for the electrons of 12 semiconductors and 13% off for the holes of nine, which were mostly too light."}, "notes": ["A carrier's mass is the harmonic mean over directions.", "The distance to the next band is the least at one k-point, among the states within 0.1 eV of the edge.", "The remaining notes are on the crystal's structure and ground state.", "r²SCAN puts Cu's and Ag's filled d levels too high, so such a compound's gap is typically 0.6 to 1.1 eV too narrow, and can close."], "structure": {"cell": {"a": 5.84, "c": 11.212}, "sites": [["Ag", "2a", 0, 0, 0], ["Ag", "2c", 0, 0.5, 0.25], ["Mg", "2b", 0, 0, 0.5], ["Sn", "2d", 0, 0.5, 0.75], ["S", "8g", 0.2305, 0.254, 0.6254]], "relaxed_in": "r²SCAN", "starting_structure": "a calculated one from the Alexandria database"}, "values": {"electron_mass_mₑ": 0.22, "electron_masses_by_direction_mₑ": {"in the ab plane": 0.23, "along c": 0.21}, "electron_density_of_states_mass_mₑ": 0.21, "effective_density_of_conduction_states_at_300_K_per_cm3": 2.5e+18, "conduction_bottom_at": "Γ", "distance_to_the_next_conduction_band_eV": 1.74, "hole_mass_mₑ": 1.2, "hole_masses_by_direction_mₑ": {"in the ab plane": 1.6, "along c": 0.82}, "hole_density_of_states_mass_mₑ": 1.4, "effective_density_of_valence_states_at_300_K_per_cm3": 4e+19, "valence_top_at": "Γ", "distance_to_the_next_valence_band_eV": 0.13}, "ground_state": {"method": "r²SCAN", "program": "dft", "energy_above_hull_meV_per_atom": 5, "magnetic_order": "none"}, "run_times": {"this_property": ["r²SCAN single point with band energies, 2 runs (8 atoms, 4×4×4 k-mesh): 8 s (bands at 39 k-points) and 13 s (bands at 82 k-points) on 4 vCPUs (AMD EPYC).", "r²SCAN single point with band energies, 4 runs (8 atoms, 4×4×4 k-mesh): from 10 s (bands at 214 k-points) to 14 s (bands at 267 k-points) on 16 vCPUs (AMD EPYC), summing to 49 s.", "BoltzTraP2, band interpolation and Boltzmann transport (8 atoms, 4 bands, 574 irreducible k-points): 21 s on 4 vCPUs (AMD EPYC).", "Together these used 16 vCPU-minutes."]}}